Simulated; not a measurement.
{"formula": "Au4SnSb3", "space_group": "Pm-3m", "property": "optical response and colour of a metal", "method": {"name": "r²SCAN", "program": "dft", "known_error": "In our tests on 21 metals, its reflectance near 633 nm missed the measured one by 4 percentage points in the median, but by 19 to 28 in copper, TiN and AuAl₂, and in an earlier test by 38 in VN."}, "notes": ["The spectrum is that of independent particles, without local fields or spin–orbit coupling. The free electrons' damping isn't calculated, but taken as 0.1 eV. The transitions between bands are smeared by 0.1 eV, and their lifetimes, which would smooth peaks and dips, are left out.", "A reflectance is a flat surface's at normal incidence, and the colour is that of its mirror reflection in daylight. They and ε are means over polarisations. The film is free-standing and has that mean ε, and the sunlight is AM1.5G. The sphere is far smaller than the wavelength, and a value for a range is a mean over photon energy. The dip is the lowest clear local minimum from 390 to 750 nm, and its place is only rough.", "r²SCAN puts the filled d bands of Au too high, so any transitions from them begin too low, in a true metal by some tenths of an eV.", "The lowest plasmon is taken as the first energy at which ε₁ rises through zero with an ε₂ under 2, or under 5 if that zero is sharp. The strongest peak of energy loss can lie far higher. Over 8 eV ε₁ often grazes zero, so the plasmon can be many eV wide, and another zero could have counted. Its energy hasn't been tested against measurement."], "values": {"unscreened_plasma_energy_of_free_electrons_eV": 9.14, "lowest_plasmon_eV": 9.79, "interband_onset_eV": null, "reflectance_percent": {"450 nm": 82, "550 nm": 80, "633 nm": 79, "650 nm": 79}, "permittivity_at_633_nm": {"ε1": -28, "ε2": 26}, "dip_in_reflectance": {"wavelength_nm": 690, "reflectance_percent": 78}, "interband_ε2": {"0.5 eV": 48, "0.75 eV": 52, "1 eV": 30, "1.25 eV": 27, "1.5 eV": 24, "2 eV": 23, "3 eV": 6.5, "5 eV": 2.9}, "plasmonic_quality_−ε1/ε2_at_633_nm": 1.1, "colour_CIELAB": {"L*": 92, "a*": 0, "b*": -1, "C*": 1}, "sunlight_absorbed_by_an_opaque_piece_percent": 16, "daylight_through_a_10_nm_film_percent": 14, "absorption_of_a_small_sphere_in_water_um2_per_um3": {"400 to 700 nm": 6.8, "700 to 1350 nm": 1.9}, "mean_interband_ε2_from_800_to_2500_nm": 35}, "structure": {"cell": {"a": 5.699}, "sites": [["Au", "1a", 0, 0, 0], ["Au", "3c", 0, 0.5, 0.5], ["Sn", "1b", 0.5, 0.5, 0.5], ["Sb", "3d", 0.5, 0, 0]], "relaxed_in": "r²SCAN", "starting_structure": "a calculated one from the Alexandria database"}, "ground_state": {"method": "r²SCAN", "program": "dft", "energy_above_hull_meV_per_atom": 25, "magnetic_order": "none"}, "notes_on_the_results": {"notes": ["With the transitions between bands, the lowest plasmon lies at 9.79 eV, where the mean ε₁ rises through zero and ε₂, with the free electrons' part, is 1.4.", "The mean ε₂ of the transitions between bands is already over 1 at 0.3 eV, the lowest energy that is looked at, so no onset is given. A clear window, in which it stays under 1 just above the plasmon, is looked for only where the plasmon lies under 5 eV.", "The absorption of a small sphere of it in water has no strong, clear peak between 0.5 and 5 eV, but rises to 184 μm² per μm³ by 5 eV. The sphere's plasmon needs ε₁ near −3.5 and a small ε₂."]}, "run_times": {"this_property": ["r²SCAN single point with independent-particle optics (8 atoms, 500 k-points, 124 bands, k·p interpolation between the k-points): 49 s on 4 vCPUs (AMD EPYC)."]}}